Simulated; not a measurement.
{"material": "amorphous As₁₅Ge₈S₆₈Te₉", "family": "infrared chalcogenide glasses", "design": {"base": "S", "second": "As", "second_percent": 15, "third": "Ge", "third_percent": 8, "fourth": "Te", "fourth_percent": 9}, "nominal_atomic_percent": {"As": 15.0, "Ge": 8.0, "S": 68.0, "Te": 9.0}, "method": "One cell of this glass, which learned potentials quenched from the melt and DFT then relaxed. One cell's values scatter about the glass's. The melts were cooled under a load, which was chosen to bring six trial glasses near their measured densities. So fast a quench leaves more disorder than a real glass has, and the composition may really crystallise or unmix. VASP then calculated the cells in r²SCAN+rVV10 at one k-point, without spin. A cell counts as relaxed if no force is over 0.15 eV/Å. A learned potential proposes how the ions follow a strain or a field, and directions in which it slides are pinned. That can leave one cell's modulus a fifth too high. The moduli are Voigt's averages, an upper bound. Neighbours are counted within 0.4 Å of the sum of their covalent radii but not across four-membered rings, and their means are over the atoms. The mean bond length averages each kind of bond's median. The formation energy is from the elements' crystals and molecules, whose runs had their own cutoff and k-meshes, with no correction. The electrons' responses are plain r²SCAN's. The spectrum is of independent electrons on a finer mesh, with the empty bands raised by HSE06's shift. Tauc's line is fitted where α is 100,000 to 400,000 per cm. The index is at 1550 nm, from that spectrum alone. The index leaves out the defects' absorption, below the Tauc gap or under 0.25 eV in r²SCAN. A nearly gapless cell's index can be a fifth from the others'.", "check_against_measurements": {"summary": "Against measurements on chalcogenide films and glasses, this method's mean error, and its root-mean-square error in a change, were: density 3% low and 4% (32 cases, and 1 with no value); Young's modulus 14% low and 20% (32 cases); index 7% high and 11% (18 cases); dielectric constant κ 4% high and 24% (8 cases, and 2 with no value); Tauc gap 22% low and 29% (27 cases). Over amorphous materials of all sorts, they were 1% high and 2% for 50 bond lengths, and 1% high and 13% for 53 coordination numbers. Between like materials the Tauc gap did no better than predicting no change. There were too few cases to judge dielectric constant κ. No formation energy or thermal conductivity was compared.", "properties": {"density": {"bar": "met", "least_change_taken_as_resolved": "10%"}, "Young's modulus": {"bar": "missed, with an error in a change of 20%, against a bar of 13% and 44% for predicting no change", "least_change_taken_as_resolved": "22%"}, "refractive index": {"bar": "missed, with an error in a change of 11%, against a bar of 3.5% and 22% for predicting no change", "least_change_taken_as_resolved": "13%"}, "mean bond length": {"bar": "missed, with an error in a change of 2.7% among films, against a bar of 2% and 22% for predicting no change", "least_change_taken_as_resolved": "4%"}, "mean coordination number": {"bar": "missed, with an error in a change of 13% (15% among films), against a bar of 10% and 69% for predicting no change", "least_change_taken_as_resolved": "17%"}}, "failed": {"Tauc gap, between like materials": "an error in a change of 29%, against a bar of 9% and 24% for predicting no change"}}, "atoms_in_the_cell": {"As": 16, "Ge": 8, "S": 70, "Te": 9}, "density_g_per_cm3": 3.053, "youngs_modulus_gpa": 13.772, "mean_coordination": 2.33, "mean_bond_length_angstrom": 2.273, "formation_energy_ev_per_atom": -0.049, "static_dielectric_constant": 10.864, "refractive_index": 2.463, "tauc_gap_ev": 1.668, "bulk_modulus_gpa": 11.722, "shear_modulus_gpa": 5.28, "electronic_dielectric_constant": 5.991, "hse06_gap_between_levels_at_gamma_ev": 1.363, "failures": [], "structure_from_the_learned_potential": {"cubic_cell_side_angstrom": 14.058, "positions_angstrom": {"As": [[3.4, 0.897, 1.969], [0.282, 0.218, 2.083], [0.85, 13.342, 12.355], [3.837, 10.618, 11.488], [12.323, 5.504, 2.345], [4.849, 13.572, 11.262], [8.361, 3.664, 2.95], [5.692, 12.462, 5.225], [2.068, 4.843, 7.027], [5.081, 3.241, 8.904], [2.884, 5.014, 10.888], [8.151, 12.842, 11.983], [11.231, 9.57, 9.455], [11.4, 3.092, 8.442], [10.004, 5.954, 4.879], [11.229, 4.278, 13.642]], "Ge": [[1.778, 7.847, 1.999], [8.933, 1.673, 12.682], [12.363, 12.923, 4.335], [12.205, 11.806, 11.514], [11.475, 8.102, 6.474], [1.65, 6.49, 4.58], [7.43, 1.129, 4.352], [11.823, 0.903, 6.333]], "S": [[3.092, 6.732, 6.262], [7.077, 2.15, 9.216], [3.223, 12.388, 10.15], [6.611, 12.455, 10.34], [8.991, 9.397, 12.189], [6.708, 9.585, 7.263], [1.992, 1.168, 11.658], [1.528, 10.815, 6.534], [13.854, 12.784, 10.407], [0.381, 4.932, 5.492], [3.802, 2.25, 0.156], [8.358, 3.712, 11.84], [10.272, 9.723, 7.352], [3.43, 3.393, 5.872], [0.194, 9.934, 7.767], [13.109, 0.499, 13.103], [10.646, 6.1, 7.061], [12.222, 12.783, 6.543], [9.515, 0.359, 10.988], [8.581, 9.435, 1.63], [12.006, 6.457, 12.543], [11.907, 12.929, 13.466], [3.196, 5.954, 12.958], [6.709, 5.322, 2.792], [4.423, 12.119, 13.084], [0.488, 7.283, 0.246], [6.043, 9.09, 3.676], [8.049, 12.889, 1.753], [6.89, 6.403, 12.027], [10.073, 1.458, 7.558], [13.654, 8.042, 7.155], [4.648, 12.41, 7.214], [0.367, 12.585, 3.632], [10.415, 5.765, 1.137], [1.376, 5.507, 13.809], [2.445, 7.911, 9.286], [3.046, 9.621, 1.654], [9.631, 8.307, 10.64], [10.162, 2.074, 0.346], [4.649, 3.644, 11.114], [10.587, 11.655, 9.966], [12.932, 3.759, 1.043], [5.376, 8.761, 13.662], [1.909, 10.043, 12.491], [11.909, 2.203, 10.457], [1.606, 1.925, 2.851], [8.406, 3.574, 9.803], [3.997, 6.58, 9.706], [11.243, 11.439, 3.106], [11.491, 4.392, 4.164], [7.682, 6.423, 13.851], [0.537, 8.259, 3.831], [12.358, 5.858, 10.645], [11.865, 1.038, 4.09], [7.102, 0.432, 13.19], [12.496, 9.705, 12.167], [6.021, 8.335, 11.808], [3.867, 12.069, 3.857], [2.213, 1.744, 5.966], [8.812, 13.618, 5.116], [5.388, 0.619, 5.085], [7.995, 3.156, 5.146], [2.086, 13.372, 1.028], [4.3, 1.134, 8.692], [6.209, 5.246, 0.852], [1.994, 2.407, 13.3], [10.988, 7.94, 4.289], [2.875, 6.054, 2.771], [7.237, 1.833, 2.255], [13.231, 2.373, 7.227]], "Te": [[13.691, 3.817, 10.731], [6.762, 10.695, 0.527], [1.918, 1.483, 8.362], [10.7, 9.614, 14.015], [6.688, 7.859, 5.65], [4.132, 10.083, 7.254], [3.678, 9.705, 4.11], [0.882, 8.316, 11.06], [8.79, 11.567, 3.489]]}}, "structure_relaxed_by_dft": {"cubic_cell_side_angstrom": 14.117, "positions_angstrom": {"As": [[3.482, 0.757, 1.851], [0.318, 0.177, 2.089], [0.675, 13.495, 12.368], [4.298, 10.518, 11.632], [12.257, 5.441, 2.632], [4.803, 13.563, 11.463], [7.878, 3.729, 3.487], [5.692, 12.428, 5.269], [1.704, 4.519, 6.664], [5.012, 3.251, 8.906], [2.993, 5.229, 11.004], [8.258, 13.21, 12.109], [11.219, 9.842, 9.344], [11.309, 3.17, 8.292], [9.724, 5.916, 5.066], [11.515, 4.219, 13.87]], "Ge": [[1.688, 8.035, 1.844], [8.898, 2.079, 12.552], [12.507, 12.886, 4.442], [12.1, 12.148, 11.45], [11.34, 8.205, 6.373], [1.604, 6.466, 4.336], [7.728, 0.93, 4.739], [11.918, 0.824, 6.422]], "S": [[2.911, 6.399, 6.142], [7.055, 2.26, 9.199], [3.321, 12.212, 10.349], [6.687, 12.656, 10.537], [9.055, 9.74, 12.077], [6.689, 9.465, 7.145], [1.916, 1.153, 11.629], [1.504, 10.846, 6.56], [13.753, 13.14, 10.34], [0.24, 4.826, 4.933], [3.873, 2.07, 14.104], [8.32, 4.081, 11.649], [10.222, 9.898, 7.261], [3.223, 3.121, 5.699], [0.047, 9.967, 7.625], [13.083, 0.709, 13.128], [10.636, 6.232, 7.142], [12.542, 12.825, 6.673], [9.572, 0.655, 10.991], [8.691, 9.472, 1.629], [13.237, 7.498, 10.897], [11.807, 13.251, 13.444], [3.206, 5.755, 13.2], [5.589, 4.055, 3.14], [4.525, 12.071, 13.284], [0.468, 7.404, 0.043], [6.05, 9.173, 3.581], [8.208, 12.885, 2.043], [7.855, 6.626, 13.819], [10.172, 1.281, 7.7], [13.549, 8.111, 6.895], [4.636, 12.347, 7.271], [0.441, 12.625, 3.651], [10.724, 5.936, 1.03], [1.279, 5.542, 13.853], [2.213, 7.757, 9.036], [2.882, 9.866, 1.552], [9.716, 8.519, 10.641], [10.115, 2.477, 0.253], [4.786, 3.876, 11.101], [10.503, 11.903, 9.874], [12.953, 3.636, 1.416], [5.497, 8.778, 13.811], [2.487, 9.275, 12.404], [11.849, 2.829, 10.493], [1.737, 1.837, 2.797], [8.381, 3.741, 9.62], [3.879, 7.091, 9.956], [11.392, 11.285, 3.336], [11.01, 4.263, 4.151], [6.922, 6.371, 1.414], [0.471, 8.293, 3.729], [13.453, 6.019, 9.591], [11.822, 0.886, 4.173], [7.209, 0.771, 13.293], [12.679, 10.158, 12.216], [6.414, 7.551, 12.508], [3.86, 12.113, 3.888], [2.196, 1.356, 5.948], [8.875, 13.335, 5.57], [5.537, 0.531, 5.102], [7.937, 3.001, 5.646], [2.059, 13.358, 0.945], [4.338, 1.082, 8.853], [5.964, 4.467, 1.191], [2.061, 2.389, 13.257], [10.661, 7.858, 4.25], [2.967, 6.339, 2.569], [8.11, 1.639, 2.672], [13.243, 2.414, 7.276]], "Te": [[14.021, 3.812, 10.572], [6.883, 10.784, 0.532], [1.985, 1.276, 8.357], [10.676, 9.859, 13.954], [6.473, 7.776, 5.515], [4.139, 10.013, 7.198], [3.703, 9.74, 3.989], [0.964, 9.33, 10.539], [8.934, 11.462, 3.674]]}}, "run_times": ["melt and quench on a learned NEP in LAMMPS, and an anneal on PET-MAD-S 1.6, 6 runs (97 to 103 atoms): 1,048 to 1,669 s each on 4 vCPUs (AMD EPYC).", "r²SCAN+rVV10 relaxation in VASP, 6 runs (97 to 103 atoms): 543 to 2,961 s each on 16 vCPUs (AMD EPYC).", "r²SCAN response to a field in VASP, 3 runs (97 to 103 atoms): 1,596 to 4,800 s each on 16 vCPUs (AMD EPYC).", "r²SCAN+rVV10 force constants in VASP, 3 runs (97 to 103 atoms): 528 to 673 s each on 16 vCPUs (AMD EPYC, Intel Xeon).", "r²SCAN+rVV10 elastic constants in VASP, 5 runs (97 to 103 atoms): 878 to 2,196 s each on 16 vCPUs (AMD EPYC, Intel Xeon).", "HSE06 levels in VASP, 4 runs (97 to 103 atoms): 122 to 220 s each on 16 vCPUs (AMD EPYC, Intel Xeon).", "r²SCAN optical spectrum in VASP, 4 runs (97 to 103 atoms): 417 to 1,040 s each on 16 vCPUs (AMD EPYC, Intel Xeon).", "r²SCAN response to a field in VASP, with no result: 119 s on 16 vCPUs (AMD EPYC).", "r²SCAN+rVV10 elastic constants in VASP, with no result: 404 s on 16 vCPUs (AMD EPYC)."]}